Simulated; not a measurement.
{"formula": "La2Ag", "space_group": "I4/mcm", "property": "Bader charges", "method": {"name": "r²SCAN, with Bader's analysis of the density", "program": "our DFT code", "known_error": "In our tests on over 100 crystals, our DFT code's and VASP's mean charges of an element differed by 0.01 e in the median, and by about 0.3 e at most, in perchlorates, where our DFT code's match a calculation with all the electrons."}, "notes": ["A Bader charge is not an oxidation state: in a salt it's usually smaller, and in an alloy it also counts how the atoms share the space.", "Our own script averages the atoms' charges, and gives any maximum of the density on a bond between two like atoms of a non-metal or metalloid to those atoms.", "Electrons between the atoms, as in an electride, count as an atom's unless the density has a maximum there."], "caution": "The crystal's structure or ground state is in some doubt; see the notes after the results.", "values": {"mean_charges_e": {"La": 0.54, "Ag": -1.08}, "mean_basin_volumes_Å3": {"La": 31.9, "Ag": 28.3}}, "structure": {"cell": {"a": 7.789, "c": 6.071}, "sites": [["La", "8h", 0.1569, 0.6569, 0], ["Ag", "4a", 0, 0, 0.25]], "relaxed_in": "r²SCAN", "starting_structure": "a calculated one from the Alexandria database"}, "ground_state": {"method": "r²SCAN", "program": "our DFT code", "energy_above_hull_meV_per_atom": 33, "magnetic_order": "none"}, "notes_on_the_results": {"notes": ["The remaining notes are on the crystal's structure and ground state.", "The crystal lies 33 meV per atom above another structure of this formula, one built by analogy with a form of La₂Au, in space group Pnma."]}, "run_times": {"this_property": ["Our DFT code, r²SCAN single point with Bader charges (6 atoms, 8×8×8 k-mesh): 29 s on 4 vCPUs (Intel Xeon)."]}}